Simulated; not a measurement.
{"property": "adsorption energy", "adsorbate": "pyrrole", "adsorbate_name": "pyrrole", "adsorbate_formula": "C4H5N", "surface": "bare θ-TaN(0001), ending in Ta", "series": ["Adsorption of aromatic rings on bare θ-TaN(0001), ending in Ta, changing the ring"], "definition": "The energy of the slab with one adsorbate, less those of the relaxed clean slab and the free adsorbate, so that a negative one means binding. It has no zero-point, thermal or spin–orbit term.", "method": "Plane-wave PAW DFT, with a dipole correction and Gaussian smearing of 0.2 eV, extrapolated to none. r²SCAN+rVV10 relaxed the slabs at a cutoff of 570 eV with a shifted 2×2 mesh, and their energies are single points with a shifted 3×3 mesh. rev-vdW-DF2 and vdW-DF2 each relaxed the lowest structure and its references again, with no search of its own (so a looser form may be lower in it) and with the slab scaled to its own lattice, at 510 eV (570 for vdW-DF2). The free adsorbate is in a box, at Γ with 0.01 eV of smearing, relaxed from a conformer that the learned potential OrbMol chose. The DFT code's cutoffs are the middle of a smooth edge, and its single points have its search for lower electronic states. The slab's runs have no spin.", "slab": "The slab was cut from the bulk crystal, with 7 atomic layers, and Ta outermost on both sides. The lowest 3 are held at the bulk's places. Its cell has 48 Ta and 36 N, and one adsorbate on one side, which is 1.12 per nm².", "search": "The learned potential PET-MAD with D3 and another learned potential proposed poses from 240 starts and 62 further moves. DFT took a few steps in 6 trials, and went on to relax 1. The search was for the whole molecule, and didn't look for its reactions, whose products may lie much lower. Starts were put in contact, so a barrier may lie between the gas and a structure here.", "known_errors": "Against 5 measured energies of small molecules on RuO₂, IrO₂ and TiN, r²SCAN+rVV10 failed our check. It missed them by 0.47 eV on average (41% of their mean), mostly binding too strongly. The other methods' errors in the energies were 31% in rev-vdW-DF2, 17% in vdW-DF2 and 36% in RPBE. Against the RPA on its own structures, on Cu, Ru, Mo and TiN, r²SCAN+rVV10 bound molecules more strongly by 0.42 eV on average (44%, in 38 cases), and atoms and radicals by 0.45 eV (12%, in 17). rev-vdW-DF2 did so by 21% and 13%. In 70 random cases, two searches that were at least as thorough as this one differed by over 0.05 eV in five (by up to 1.2 eV, or about 50%), and in a sixth only one of them found a minimum with the molecule whole. So a lower structure is missed in a few per cent or more. In 25 cases, 1.3 to 2 times the area moved the energy by 0.02 eV on average (1%), and 0.19 at most. On ten metallic faces two more held layers moved CO's and O's energies by 0.06 eV on average (2%), and by 0.13 at most.", "notes": ["θ-TaN has the structure of WC, and isn't the usual hexagonal phase, ε. Barrier films are mostly cubic or amorphous.", "The energies here count from a higher, metastable form."], "adsorption_energy_eV": {"r²SCAN+rVV10": -3.82, "rev-vdW-DF2": -3.19, "vdW-DF2": -1.69}, "agreement": "The 3 functionals agree on the sign. They span 2.13 eV, or 56% of r²SCAN+rVV10's value.", "log10_of_the_desorption_rate_per_s": {"about": "Only an estimate, which takes the binding energy for the barrier. Its prefactor of 1e16 per second is assumed, and could be off by two or three powers of ten. Each 0.1 eV of error in the energy is about another, and r²SCAN+rVV10 mostly binds too strongly, so the true rate is probably higher, and may lie outside the range. A reaction may come first.", "150 °C": {"r²SCAN+rVV10": -29, "range_over_the_functionals": [-29, -4]}, "300 °C": {"r²SCAN+rVV10": -18, "range_over_the_functionals": [-18, 1]}}, "in_r²SCAN+rVV10": {"geometry": {"about": "A bond here is a distance within 0.4 Å of the sum of two covalent radii, or 0.3 Å with H.", "binding": "2 of its C are each bonded to 1 Ta of the surface; its N is bonded to 1 Ta of the surface; 2 of its C are each bonded to 2 Ta of the surface.", "bonds_to_the_surface": {"adsorbate C (which had bonds to 2 C and 1 H) to surface Ta (which had 3 N among its neighbours)": {"ang": [2.12, 2.38, 2.42], "bond_index_ICOBI": [0.61, 0.37, 0.28]}, "adsorbate N (which had bonds to 2 C and 1 H) to surface Ta (which had 3 N among its neighbours)": {"ang": [2.11], "bond_index_ICOBI": [0.48]}, "adsorbate C (which had bonds to 1 C, 1 H and 1 N) to surface Ta (which had 3 N among its neighbours)": {"ang": [2.3, 2.34, 2.48], "bond_index_ICOBI": [0.46, 0.33, 0.32]}}, "height_of_its_lowest_C_over_the_outermost_Ta_ang": 1.75, "its_most_changed_bonds_free_and_adsorbed_ang": {"C–C": [[1.375, 1.554], [1.374, 1.501], [1.418, 1.51]], "C–N": [[1.369, 1.503], [1.369, 1.464]], "C–H": [[1.077, 1.111], [1.078, 1.093], [1.077, 1.088], [1.078, 1.082]]}, "largest_move_in_the_slab_but_for_H_ang": {"Ta": 0.07}, "shortest_distance_to_its_periodic_images_ang": 6.37}, "parts_of_the_energy_eV": {"straining_the_slab": 0.15, "straining_the_adsorbate": 4.7, "between_its_periodic_images_without_the_slab": 0.03, "joining_the_two_in_those_shapes": -8.7}, "rVV10's_term_within_the_whole_eV": -0.6, "bader_charges_e": {"net_on_the_adsorbate's_atoms": -1.65, "at_its_closest_bonds_before_and_after": {"adsorbate N (which had bonds to 2 C and 1 H)": [-1.3, -1.14], "adsorbate C (which had bonds to 2 C and 1 H)": [-0.02, -0.29], "adsorbate C (which had bonds to 1 C, 1 H and 1 N)": [0.39, -0.1], "surface Ta (which had 3 N among its neighbours)": [0.79, 1.27]}}, "dipole_of_the_free_adsorbate_debye": 1.89, "work_function_clean_and_covered_eV": [5.23, 3.76], "d_band_centre_of_the_clean_site_from_the_fermi_level_eV": {"Ta": 1.42}, "structure": {"about": "In Å, from the slab's nearest atom, with z along the outward normal.", "cell_ang": [[10.15, 0.0, 0.0], [-5.075, 8.79, 0.0], [0.0, 0.0, 30.0]], "adsorbate": ["C -2.51 1.45 2.06", "C -1.44 2.49 1.81", "C -0.08 1.73 1.89", "N -0.39 0.31 2.05", "C -1.85 0.15 1.70", "H -3.14 1.54 2.93", "H -1.57 3.39 2.41", "H 0.67 2.05 2.60", "H -0.09 -0.12 2.91", "H -2.28 -0.75 2.16"], "nearest_atoms_of_the_slab": ["Ta 0.00 0.00 0.00", "Ta -2.62 1.50 -0.06", "Ta -0.04 2.97 -0.05", "Ta -2.57 -1.45 -0.05", "Ta -2.57 4.45 -0.05", "N -1.71 0.02 -1.51", "Ta 2.57 1.50 -0.05", "N -1.73 2.97 -1.52", "N 0.82 1.49 -1.50", "Ta -5.15 0.03 -0.06", "Ta -5.15 2.97 -0.04", "Ta -0.02 5.89 -0.07", "Ta -0.01 -2.91 -0.07"]}}, "as_the_other_functionals_relaxed_it": {"rev-vdW-DF2": {"lattice_longer_by_percent": 0.3, "bond_from_its_C_to_Ta_ang": 2.13}, "vdW-DF2": {"lattice_longer_by_percent": 2.7, "bond_from_its_C_to_Ta_ang": 2.18}}, "orbital_levels_from_the_vacuum_eV": {"about": "An empty level within 1.2 eV of the vacuum is left out.", "r²SCAN+rVV10": {"free_adsorbate": {"highest_filled": -5.29}}}, "runs_below": "They are those on the slab with its adsorbate, and any that ran out of memory. The references' had like inputs, and are left out with their warnings. The first steps were stopped after six on purpose, which the DFT code can call a failure.", "run_times": ["relaxations with a learned potential, and not DFT (94 atoms): 23 s on one shared H100.", "search for poses with the learned potential PET-MAD-S 1.6.0 and D3 (94 atoms): 704 s on 16 vCPUs (AMD EPYC).", "r²SCAN+rVV10 first steps from several poses in the DFT code, 2 runs (94 atoms): 661 to 951 s each on 8 vCPUs (AMD EPYC).", "run in the DFT code that needed more memory, 2 runs: 762 to 1,235 s each on 8 vCPUs (AMD EPYC).", "r²SCAN+rVV10 single point (94 atoms): 790 s on 16 vCPUs (Intel Xeon).", "rev-vdW-DF2 relaxation (94 atoms): 276 s on 8 vCPUs (AMD EPYC).", "rev-vdW-DF2 single point (94 atoms): 459 s on 8 vCPUs (Intel Xeon).", "vdW-DF2 relaxation (94 atoms): 398 s on 8 vCPUs (AMD EPYC).", "vdW-DF2 single point (94 atoms): 222 s on 8 vCPUs (AMD EPYC)."]}